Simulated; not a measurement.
{"formula": "Mg3Ag2Al7", "space_group": "R-3m", "property": "orbital make-up of the electronic states", "method": {"name": "r²SCAN, with Löwdin's projections of the states", "program": "our DFT code", "known_error": "In our tests on 61 crystals, our DFT code and VASP agreed within 0.05 eV on a centre and 1 point on a share nine times in ten, but another choice of orbitals often changes a share by 10 to 60% of itself, and typically moves a centre by 0.1 eV, or by 0.3 for an early metal's d and 0.7 for a metal's p."}, "notes": ["Our DFT code projects the states on free atoms' orbitals, made orthogonal by Löwdin's method, and our own script averages over energy, so counts and shares are approximate.", "A shell's centre is the mean energy of the middle 80% of its filled states, over all its element's atoms, and its marks are the means around their 10% and 90% points. Its count includes its share of the bonds, so a formally empty shell has one too.", "Energies are from the Fermi level, and states are counted down to −12 eV, or −17 for Al 3p. A shell may have gaps between its marks, so its centre is a mean and needn't be a level. Weight in a distant band can pull a mark far out, and the centre too.", "Densities of states are of both spins, and are converged to about 5%, except beside narrow peaks and in dips. Those at the Fermi level are averaged over about 0.1 eV, so beside a steep edge they take in its tail."], "caution": "Some of these results are doubtful; see the notes after them.", "structure": {"cell": {"a": 5.424, "c": 25.876}, "sites": [["Mg", "3a", 0, 0, 0], ["Mg", "6c", 0, 0, 0.143], ["Ag", "6c", 0, 0, 0.3346], ["Al", "3b", 0, 0, 0.5], ["Al", "18h", 0.164, 0.836, 0.2485]], "relaxed_in": "r²SCAN", "starting_structure": "a calculated one from the Alexandria database"}, "values": {"filled_shells": {"Ag 4d": {"electrons_per_atom": 9.7, "centre_eV": -6.11, "lower_mark_eV": -7.0, "upper_mark_eV": -4.9}, "Al 3p": {"electrons_per_atom": 2.6, "centre_eV": -3.85, "lower_mark_eV": -7.9, "upper_mark_eV": -0.8}}, "states_at_the_fermi_level_per_eV_per_atom": 0.32, "mean_states_per_eV_per_atom_in_ranges_from_the_fermi_level": {"−1.5 to 0 eV": 0.33, "−0.3 to 0 eV": 0.32, "0 to 0.3 eV": 0.33, "0 to 1.5 eV": 0.36}, "shares_at_the_fermi_level_percent": {"Al 3p": 50, "Ag 4d": 3, "the rest": 47}, "states_at_the_fermi_level_per_eV_per_atom_of_its_element": {"Ag 4d": 0.051, "Al 3p": 0.28}}, "ground_state": {"method": "r²SCAN", "program": "our DFT code", "energy_above_hull_meV_per_atom": 83, "magnetic_order": "none"}, "notes_on_the_results": {"notes": ["Within 1.5 eV of the Fermi level the density of states, per eV and atom and averaged over about 0.1 eV, is highest (0.42) at the upper end of that range. Within 1.5 eV of the Fermi level it is lowest (0.30) at −0.75 eV.", "The rest of the states lies in shells that aren't named, such as most elements' outer s, or in no orbital, as between the atoms. At the Fermi level it is so large that the named shells are a poor description. Most metals' empty p shells aren't projected on, so their neighbours' counts and shares take in part of that weight."]}, "run_times": {"this_property": ["Our DFT code, r²SCAN single point with density of states (12 atoms, 8×8×8 k-mesh, 14×14×14 k-mesh for the density of states): 31 s on 16 vCPUs (AMD EPYC)."]}}